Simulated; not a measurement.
{"formula": "Rb2(H3PO4)(SeO4)", "space_group": "Pc", "property": "large polarons", "method": {"name": "r²SCAN, by Fröhlich's model and Feynman's solution of it, from the band masses, the Born charges and the vibrations at Γ", "program": "dft", "known_error": "In our tests on six simple semiconductors and halides, the electrons' coupling lay within 20% of the value that follows from measurements in five (listed by Devreese, arXiv:cond-mat/0004497) and was half of it in CuCl (whose measured phonon we took from memory), and holes, edges of d or f bands and compounds of Pb, Bi or Po weren't tested."}, "notes": ["Spin–orbit coupling is left out. Where an edge is made of the levels of Se, other than s levels, it can change that carrier's mass severalfold, and the other values change with the mass.", "Masses are in electron masses, at the polar phonons' energy from each band edge, and α is the Fröhlich coupling. The model leaves out short-range forces, which can trap a carrier whatever its α.", "Here k is in the reciprocal vectors of the cell that is given.", "The remaining notes are on the crystal's structure and ground state.", "The gap in r²SCAN is typically 20 to 30% too narrow, by our tests."], "caution": "Some of these results are doubtful; see the notes after them.", "values": {"electron_frohlich_coupling": 4.17, "electron_polaron_binding_meV": 209, "electron_polaron_mass_m_e": 1.8, "hole_frohlich_coupling": 14.8, "hole_polaron_binding_meV": null, "hole_polaron_mass_m_e": null, "mean_longitudinal_polar_phonon_meV": 47}, "structure": {"cell": {"a": 7.478, "b": 7.7, "c": 9.683, "beta": 128.17}, "sites": [["Rb", "2a", 0, 0.0689, 0], ["Rb", "2a", 0.2165, 0.4373, 0.436], ["H", "2a", 0.5089, 0.3417, 0.8344], ["H", "2a", 0.6421, 0.2626, 0.2519], ["H", "2a", 0.7306, 0.2267, 0.6061], ["P", "2a", 0.762, 0.4449, 0.4727], ["Se", "2a", 0.469, 0.0626, 0.9695], ["O", "2a", 0.2641, 0.0791, 0.3829], ["O", "2a", 0.4327, 0.2181, 0.0687], ["O", "2a", 0.4662, 0.1527, 0.8125], ["O", "2a", 0.5202, 0.4756, 0.8333], ["O", "2a", 0.7202, 0.0285, 0.6138], ["O", "2a", 0.7846, 0.2935, 0.3761], ["O", "2a", 0.7589, 0.3571, 0.618], ["O", "2a", 0.9509, 0.4282, 0.0537]], "relaxed_in": "r²SCAN", "starting_structure": "a calculated one from the Materials Project"}, "ground_state": {"method": "r²SCAN", "program": "dft", "energy_above_hull_meV_per_atom": 0, "magnetic_order": "none"}, "notes_on_the_results": {"notes": ["ε∞ is 2.30 and ε₀ is 5.73, and 1/ε∞ − 1/ε₀, as a mean over directions, is 0.258. The longitudinal polar modes that screen most lie between 14 and 304 meV. One mean stands for them only roughly.", "Electrons, at Γ: the conductivity mass is 0.67, and α uses ⟨√m⟩² = 0.67. Summed over the polar modes, α is 4.17, and with a mean phonon of 47 meV the length √(ħ/2mω) is 11.0 Å. The polaron is bound by 209 meV, and its mass is 1.8.", "Holes, at the zone-boundary point k = (0.5, 0, 0): the conductivity mass is 7.2, and α uses ⟨√m⟩² = 8.6. Summed over the polar modes, α is 14.80, and with a mean phonon of 49 meV the length √(ħ/2mω) is 3.0 Å. The polaron is bound by 1280 meV, and its mass is 15000. With the band's anisotropy, the coupling is taken to add to the polaron's mass as α = 18.72 would in a round band. By direction and band, the masses run from about 3.4 to 33 or more, so one mass stands for them only roughly. The polaron's binding and mass count as no value, since so strongly coupled a carrier may well trap itself and hop, which a large polaron's model doesn't describe. Another valley at a point near k = (0.01, 0.5, −0.01), 0.06 eV further from the gap, is left out.", "The lowest vibration at Γ, at 23 cm⁻¹, is too near zero to tell whether the crystal would distort.", "The remaining notes are on the crystal's structure and ground state.", "Learned potentials relaxed some other structures of this formula and put them higher, and DFT didn't calculate them, so one may still be lower."]}, "run_times": {"this_property": ["r²SCAN DFPT Γ-point phonons, permittivity and Born charges with their ground state (30 atoms, 3×3×3 k-mesh, further k-points of its own for the field's response): 55 s on 16 vCPUs (AMD EPYC).", "r²SCAN single point with band energies, 3 runs (30 atoms, 3×3×3 k-mesh): from 13 s (bands at 6 k-points) to 65 s (bands at 105 k-points) on 16 vCPUs (Intel Xeon), summing to 2.3 min.", "r²SCAN single point with band energies, 2 runs (30 atoms, 3×3×3 k-mesh, bands at 5 k-points): 23 to 33 s each on 4 vCPUs (Intel Xeon).", "Together these used 56 vCPU-minutes."]}}